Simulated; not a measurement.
{"formula": "NaYP2Se6", "space_group": "P-1", "property": "relaxed structure and formation energy", "method": {"name": "r²SCAN+rVV10", "program": "dft"}, "notes": ["A learned potential took the relaxation's first steps, and DFT finished it. No distortion of lower symmetry was looked for, except any that an order of spins or orbitals brings, so the crystal may be unstable against one.", "The hull is built from a list of measured and predicted phases of these elements, in the same method. Most of those were relaxed by a learned potential and then loosely by DFT, which in a few left the potential's cell as it was.", "In our tests the cohesive energies of 22 transition metals missed by 0.4 eV per atom on average, and a compound carries its elements' errors in proportion.", "A label such as P1 counts that element's sites, in the structure's order.", "Our list of phases has no other structure of this formula, so none was compared.", "The gap in r²SCAN+rVV10 is typically 20 to 30% too narrow, by our tests."], "values": {"formation_energy_eV_per_atom": -0.899, "energy_above_hull_meV_per_atom": 0, "cohesive_energy_eV_per_atom": 3.78, "band_gap_eV": 2.09, "gap_is_direct": false, "least_direct_gap_eV": 2.29, "density_g_per_cm3": 4.3, "volume_Å3_per_atom": 25.01, "magnetic_order": "none", "dimensions_of_bonding": 3, "is_polar": false, "nearest_neighbours_Å": {"P–Se": 2.16, "Y–Se": 2.9, "Na–Se": 2.95}, "neighbours": {"Na": "8 Se at 2.95 to 3.67 Å [1 more Se at 4.32 Å]", "Y": "8 Se at 2.90 to 3.31 Å", "P1 and P2": "3 Se at 2.16 to 2.20 Å and 1 P at 2.23 to 2.24 Å", "Se1 and Se6": "1 P at 2.18 to 2.19 Å, 1 Y at 2.90 to 2.94 Å and 1 Na at 2.95 to 3.04 Å", "Se2 and Se3": "1 P at 2.16 to 2.19 Å, 1 Y at 2.92 to 2.95 Å and 2 Na (1 at 2.99 to 3.16 and 1 at 3.35 to 3.67 Å)", "Se4": "1 P at 2.20 Å, 2 Y at 3.00 and 3.31 Å and 1 Na at 3.53 Å", "Se5": "1 P at 2.20 Å, 2 Y at 3.07 and 3.17 Å and 1 Na at 3.15 Å"}, "shortest_distances_of_other_pairs_Å": {"Y–P": 3.55, "Na–P": 3.74}, "lowest_mixture_of_other_formulas": [{"formula": "YPSe4", "space_group": "P2_1/c", "share_of_atoms": 0.6, "formation_energy_eV_per_atom": -0.992, "structure_is_by_analogy": true}, {"formula": "Na4P2Se6", "space_group": "C2/m", "share_of_atoms": 0.3, "formation_energy_eV_per_atom": -0.842, "structure_is_by_analogy": true}, {"formula": "PSe", "space_group": "P2_1/c", "share_of_atoms": 0.1, "formation_energy_eV_per_atom": -0.082, "structure_is_from": "the Materials Project"}], "energy_above_that_mixture_meV_per_atom": -43}, "structure": {"cell": {"a": 7.115, "b": 7.357, "c": 9.574, "alpha": 88.15, "beta": 87.6, "gamma": 88.43}, "sites": [["Na", "2i", 0.0313, 0.1036, 0.2278], ["Y", "2i", 0.477, 0.6177, 0.2483], ["P", "2i", 0.1442, 0.536, 0.5291], ["P", "2i", 0.4369, 0.8919, 0.9382], ["Se", "2i", 0.1404, 0.5283, 0.7576], ["Se", "2i", 0.1989, 0.7999, 0.4319], ["Se", "2i", 0.196, 0.7928, 0.0655], ["Se", "2i", 0.3365, 0.323, 0.4459], ["Se", "2i", 0.3423, 0.3239, 0.0572], ["Se", "2i", 0.3739, 0.0151, 0.7352]], "relaxed_in": "r²SCAN+rVV10", "before_relaxation": {"source": "a guess, made by putting other elements into another crystal's structure, and relaxing or resizing it with learned potentials", "space_group": "P-1", "cell": {"a": 7.246, "b": 7.455, "c": 9.661, "alpha": 87.68, "beta": 87.9, "gamma": 88.51}, "sites": [["Na", "2i", 0.032, 0.1083, 0.2216], ["Y", "2i", 0.4768, 0.6161, 0.248], ["P", "2i", 0.1439, 0.5364, 0.527], ["P", "2i", 0.4365, 0.8947, 0.9379], ["Se", "2i", 0.1461, 0.5327, 0.7531], ["Se", "2i", 0.2002, 0.7949, 0.4263], ["Se", "2i", 0.2018, 0.7944, 0.0647], ["Se", "2i", 0.3347, 0.3275, 0.4482], ["Se", "2i", 0.3493, 0.321, 0.0598], ["Se", "2i", 0.3712, 0.0206, 0.7382]]}}, "notes_on_the_results": {"notes": ["Through its 8 Se, Na shares edges with 2 Na, 2 Y and 2 P, and corners with 6 Y and 4 P. Through its 8 Se, Y shares edges with 2 Na, 2 Y and 3 P, and corners with 6 Na and 2 P. Through its 3 Se, P1 shares edges with 1 Na and 2 Y, and corners with 2 Na. Through its 3 Se, P2 shares edges with 1 Na and 1 Y, and corners with 2 Na and 2 Y.", "The formation energy is relative to bcc Na, hcp Y (ferromagnetic in r²SCAN+rVV10, unlike the real metal; the moments lower that metal by about 40 meV per Y atom), black P (measured enthalpies usually start from red P or else from white P, which lies higher) and trigonal Se.", "The relaxed crystal is itself among the listed phases, one built by analogy with a form of NaErP₂S₆.", "No moments survive from a start with parallel spins.", "The band gap is indirect, from the zone-boundary point k = (0, 0.5, 0.5) to the zone-boundary point k = (0.5, 0, 0.5). The least direct gap lies at the zone-boundary point k = (0.5, 0, 0.5). Here k is in the reciprocal axes of the conventional cell."], "on_the_method": {"known_error": "On compounds with a large volume per atom in our tests, it missed measured formation enthalpies by 0.06 eV per atom and volumes by 1.7% on average. Its competing phases and elements may have used any of our builds. Put on one zero, their energies agreed within 0.13 meV per atom in nine of ten, but about one magnetic run in fifty ended in another state."}}, "run_times": {"relaxation_and_ground_state": ["The learned potential PET-MAD, first guess at the structure, which DFT may not use (20 atoms): 23 s on 4 vCPUs (Intel Xeon).", "r²SCAN+rVV10 single point, 2 runs (20 atoms): 17 s (24 k-points, spin-polarised) and 48 s (80 k-points) on 16 vCPUs (Intel Xeon).", "r²SCAN+rVV10 relaxation (20 atoms, 24 k-points, 8 steps): 9 s on 16 vCPUs (AMD EPYC).", "r²SCAN+rVV10 single point with band energies, 2 runs (20 atoms, 24 k-points): 7 s (bands at 28 k-points) and 35 s (bands at 89 k-points) on 16 vCPUs.", "Together these used 32 vCPU-minutes."]}}